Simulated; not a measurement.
{"formula": "Rb2In2B2P4O16(OH)2", "space_group": "P-1", "property": "spin–orbit splittings at the band edges", "method": {"name": "r²SCAN with spin–orbit coupling", "program": "dft", "known_error": "In our tests on 11 semiconductors with no atom heavier than tellurium, r²SCAN's split-off energies were typically 5% under the measured ones (in Carrier and Wei, arXiv:cond-mat/0403409), while its gaps are usually too narrow, and its spin splittings have had only one test against measurement (Sakano et al., arXiv:1205.3005)."}, "notes": ["The bands, and so the gap, were made self-consistent with spin–orbit coupling, with no atom moved.", "The crystal has an inversion, which with time reversal keeps every level twofold, so no band's spins are split.", "Coordinates of k are in the reciprocal axes of the conventional cell.", "The remaining notes are on the crystal's structure and ground state.", "The gap in r²SCAN is typically 20 to 30% too narrow, by our tests."], "structure": {"cell": {"a": 5.342, "b": 8.405, "c": 8.461, "alpha": 87.72, "beta": 80.11, "gamma": 86.92}, "sites": [["Rb", "2i", 0.2232, 0.3288, 0.1173], ["In", "2i", 0.2192, 0.8116, 0.2055], ["H", "2i", 0.0961, 0.8771, 0.5284], ["B", "2i", 0.3912, 0.7278, 0.5632], ["P", "2i", 0.284, 0.9345, 0.8092], ["P", "2i", 0.3087, 0.4186, 0.6943], ["O", "2i", 0.0363, 0.9844, 0.7453], ["O", "2i", 0.0633, 0.3602, 0.7906], ["O", "2i", 0.2197, 0.808, 0.4628], ["O", "2i", 0.2248, 0.818, 0.9532], ["O", "2i", 0.2508, 0.5979, 0.6566], ["O", "2i", 0.3729, 0.3304, 0.5334], ["O", "2i", 0.4264, 0.075, 0.8469], ["O", "2i", 0.4617, 0.841, 0.6728], ["O", "2i", 0.4697, 0.5991, 0.2132]], "relaxed_in": "r²SCAN", "starting_structure": "a measured one from the Crystallography Open Database"}, "values": {"r²SCAN_gap_without_the_coupling_eV": 5.07, "r²SCAN_gap_with_the_coupling_eV": 5.07, "valence_top_at": "zone-boundary point k = (0, 0, 0.5)", "conduction_bottom_at": "Γ", "valence_spin_splitting_meV": 0, "valence_spin_splitting_coefficient_α_eV_Å": 0, "conduction_spin_splitting_meV": 0, "conduction_spin_splitting_coefficient_α_eV_Å": 0}, "ground_state": {"method": "r²SCAN", "program": "dft", "energy_above_hull_meV_per_atom": 0, "magnetic_order": "none"}, "notes_on_the_results": {"notes": ["Without the coupling, neither edge is a threefold level that lies clear of the other bands, so no split-off energy is given."]}, "run_times": {"this_property": ["r²SCAN+SOC single point with band energies (30 atoms, 32 k-points, with a search for the band edges over many further k-points): 46 s on 16 vCPUs (AMD EPYC)."]}}